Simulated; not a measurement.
{"formula": "CrMoO4F", "space_group": "P4/nmm", "property": "phonon spectrum", "method": {"name": "harmonic phonons by finite displacements in r²SCAN+U", "program": "Our DFT code for the forces and phonopy 4.13 for the interpolation, with our own scripts for the force constants and sums", "known_error": "In our tests of r²SCAN, 11 of 136 crystals with a measured structure had an imaginary mode, and in 7 crystals whose lowest mode was at 20i to 73i cm⁻¹, VASP's lay within 9 cm⁻¹ of it."}, "notes": ["The force constants are from frozen waves at 6 distinct wavevectors, on a superlattice that is at least 7 Å across.", "Its magnetic state has less symmetry than its space group, as has any distortion that comes with it, which can split modes, and where it makes two kinds of one named point, the softer is listed.", "The LO–TO splitting is from Born charges and ε∞ found by perturbation theory in our DFT code with PBEsol+U, on the crystal as relaxed in PBEsol+U, with a U of 2.8 eV on Cr and 4.38 eV on Mo, so the longitudinal modes and the highest frequency are less sure than the rest.", "The optical frequencies at Γ are without the shift of the longitudinal modes.", "The zone's boundary is listed only where a wave doubles the cell.", "The dispersion's lines are in the reciprocal axes of the conventional cell, and run from Γ up to the wave that doubles the primitive cell. A point with * is interpolated, which is least sure for the lowest branches, and can make a real mode imaginary. At ζ = 0 the longitudinal modes have their shift for that direction. On a superlattice under 10 Å across, a low mode with * can be off by half or more, as one was in our test of HfVGe. The moments make some equivalent directions unlike. Each line is only one of those, and its indices don't say which.", "A negative frequency is an imaginary one.", "The remaining notes are on the crystal's structure and ground state.", "In our tests on oxides, the gap in r²SCAN with a U missed measured ones by 0.5 eV on average, and was about as often too wide as too narrow.", "r²SCAN+U can choose the wrong magnetic order, or give one to a crystal that really has none."], "caution": "Some of these results are doubtful; see the notes after them.", "values": {"has_imaginary_modes": true, "most_imaginary_frequency_cm-1": -68, "most_imaginary_at": "Γ", "highest_frequency_cm-1": 989, "optical_frequencies_at_gamma_cm-1": [-68, 101, 113, 113, 170, 175, 176, 186, 186, 206, 222, 231, 231, 267, 267, 302, 303, 307, 316, 321, 357, 384, 390, 393, 393, 408, 409, 412, 416, 436, 450, 821, 821, 824, 831, 832, 944, 961, 974], "highest_longitudinal_frequency_at_gamma_cm-1": 975, "frequencies_at_zone_boundary_cm-1": {"R": [31, 31, 100, 100, 121, 121, 126, 126, 180, 180, 183, 183, 248, 248, 264, 264, 299, 299, 307, 307, 326, 326, 362, 362, 369, 369, 404, 404, 405, 405, 452, 452, 508, 508, 814, 814, 832, 832, 922, 922, 968, 968], "A": [35, 35, 75, 75, 158, 158, 159, 159, 173, 173, 214, 214, 257, 257, 264, 264, 294, 295, 295, 295, 328, 329, 348, 350, 351, 352, 399, 402, 420, 423, 452, 452, 496, 496, 827, 827, 832, 834, 945, 946, 956, 957], "Z": [48, 49, 52, 53, 123, 127, 131, 140, 140, 150, 150, 205, 205, 237, 238, 265, 274, 316, 327, 328, 341, 348, 359, 361, 363, 402, 402, 403, 404, 407, 428, 450, 513, 533, 812, 813, 815, 816, 839, 958, 959, 975], "X": [72, 72, 75, 75, 110, 110, 142, 142, 164, 164, 191, 191, 198, 198, 262, 262, 279, 279, 294, 294, 331, 331, 338, 338, 359, 359, 393, 393, 403, 403, 435, 435, 457, 457, 822, 822, 826, 826, 966, 966, 975, 975], "M": [88, 89, 115, 116, 123, 123, 125, 125, 177, 177, 182, 182, 214, 215, 270, 271, 290, 290, 296, 296, 321, 322, 336, 340, 348, 349, 379, 380, 393, 394, 433, 433, 473, 476, 805, 805, 841, 842, 966, 966, 988, 989]}, "dispersion_cm-1": {"(ζ, 0, 0)": {"ζ = 0": [-68, 0, 0, 0, 101, 113, 113, 170, 175, 176, 186, 186, 206, 222, 231, 231, 267, 275, 302, 304, 309, 316, 321, 357, 384, 390, 393, 408, 409, 412, 416, 436, 448, 450, 821, 824, 831, 832, 944, 961, 969, 974], "ζ = 1/4*": [-12, 34, 36, 83, 103, 106, 144, 160, 160, 165, 187, 193, 203, 204, 244, 249, 266, 284, 294, 301, 314, 323, 337, 350, 373, 376, 394, 397, 403, 407, 435, 437, 440, 460, 821, 824, 828, 830, 956, 963, 967, 979], "ζ = 1/2": [72, 72, 75, 75, 110, 110, 142, 142, 164, 164, 191, 191, 198, 198, 262, 262, 279, 279, 294, 294, 331, 331, 338, 338, 359, 359, 393, 393, 403, 403, 435, 435, 457, 457, 822, 822, 826, 826, 966, 966, 975, 975]}, "(ζ, ζ, 0)": {"ζ = 0": [-68, 0, 0, 0, 101, 113, 113, 170, 175, 176, 186, 186, 206, 222, 231, 231, 267, 275, 302, 303, 310, 316, 321, 357, 384, 390, 393, 408, 409, 412, 416, 436, 448, 450, 821, 824, 831, 832, 944, 961, 969, 974], "ζ = 1/4*": [50, 56, 66, 111, 111, 123, 136, 155, 156, 162, 184, 191, 201, 211, 245, 265, 275, 287, 289, 290, 324, 327, 339, 341, 370, 371, 381, 394, 395, 404, 435, 435, 453, 468, 814, 820, 832, 837, 964, 964, 966, 983], "ζ = 1/2": [88, 89, 115, 116, 123, 123, 125, 125, 177, 177, 182, 182, 214, 215, 270, 271, 290, 290, 296, 296, 321, 322, 336, 340, 348, 349, 379, 380, 393, 394, 433, 433, 473, 476, 805, 805, 841, 842, 966, 966, 988, 989]}, "(0, 0, ζ)": {"ζ = 0": [-68, 0, 0, 0, 101, 113, 113, 170, 175, 176, 186, 186, 208, 222, 231, 231, 267, 267, 302, 303, 307, 316, 321, 357, 384, 393, 393, 408, 409, 412, 415, 416, 450, 535, 821, 821, 824, 831, 832, 961, 974, 975], "ζ = 1/4*": [57, 58, 65, 105, 105, 107, 116, 134, 134, 165, 165, 217, 217, 242, 254, 257, 258, 289, 290, 314, 315, 342, 345, 346, 374, 387, 397, 398, 408, 408, 426, 454, 477, 532, 817, 817, 823, 824, 831, 959, 965, 977], "ζ = 1/2": [48, 49, 52, 53, 123, 127, 131, 140, 140, 150, 150, 205, 205, 237, 238, 265, 274, 316, 327, 328, 341, 348, 359, 361, 363, 402, 402, 403, 404, 407, 428, 450, 513, 533, 812, 813, 815, 816, 839, 958, 959, 975]}}, "density_of_states": {"bin_width_cm-1": 50, "percent_of_modes": [1, 7, 9, 10, 6, 11, 10, 12, 6, 6, 1, 0, 0, 0, 0, 0, 10, 1, 2, 7], "percent_imaginary": 0.1}, "mean_frequency_cm-1": null, "zero_point_energy_meV_per_atom": null, "vibrational_entropy_J_per_K_mol_atoms": null, "isochoric_heat_capacity_J_per_K_mol_atoms": null}, "structure": {"origin_choice": 2, "cell": {"a": 6.824, "c": 3.941}, "sites": [["Cr", "2c", 0.25, 0.25, 0.252], ["Mo", "2a", 0.75, 0.25, 0], ["O", "8i", 0.25, 0.5352, 0.2492], ["F", "2c", 0.25, 0.25, 0.7513]], "relaxed_in": "r²SCAN+U (U = 1 eV on Cr and 2.7 eV on Mo)", "starting_structure": "a calculated one from the Open Quantum Materials Database"}, "ground_state": {"method": "r²SCAN+U", "program": "our DFT code", "energy_above_hull_meV_per_atom": 21, "magnetic_order": "antiferromagnetic"}, "notes_on_the_results": {"notes": ["There are imaginary modes at 1 of the 6 wavevectors that were calculated. The lowest calculated mode is 68i cm⁻¹ at Γ. It has 100% of its kinetic energy on O, and moves the atoms mostly perpendicular to c. O moves furthest. So the crystal would distort at 0 K, unless zero-point motion prevents it. Heat can make such a structure stable, which harmonic phonons can't show.", "The sums over the modes don't count as values, since they need every mode to be real. With every imaginary mode, which is 0.1% of all, taken as a real one of the same size, the sums over the zone give a mean frequency of 389 cm⁻¹, a zero-point energy of 72.3 meV per atom, and at 298 K an entropy of 19.7 and a heat capacity of 18.4 J/(K·mol of atoms). The lowest gap in the spectrum runs from 535 to 805 cm⁻¹.", "The forces are those of its calculated antiferromagnetic order at 0 K."]}, "run_times": {"this_property": ["Our DFT code, r²SCAN+U single point, 53 runs (spin-polarised): from 15 s (28 atoms, 48 k-points) to 77 s (56 atoms, 24 k-points) on 16 vCPUs (AMD EPYC), summing to 44 min.", "Our DFT code, PBEsol+U single point (28 atoms, 3×3×3 k-mesh, spin-polarised): 16 s on 4 vCPUs (AMD EPYC).", "Our DFT code, PBEsol+U single point (28 atoms, 96 k-points, spin-polarised): 15 s on 16 vCPUs (AMD EPYC).", "Our DFT code, PBEsol+U relaxation (28 atoms, 3×3×3 k-mesh, spin-polarised, 5 steps): 11 s on 16 vCPUs (AMD EPYC).", "Our DFT code, PBEsol+U single point with band energies, 2 runs (28 atoms, 96 k-points, spin-polarised): 17 s (bands at 8 k-points) and 23 s (bands at 53 k-points) on 16 vCPUs (AMD EPYC).", "Our DFT code, PBEsol+U DFPT permittivity and Born charges with their ground state (28 atoms, 45 k-points, further k-points of its own for the field's response, spin-polarised): 84 s on 16 vCPUs (AMD EPYC).", "phonopy, phonon spectrum and thermal properties from given force constants (14 atoms): 3 s on 4 vCPUs (AMD EPYC).", "phonopy, phonon density of states from given force constants (14 atoms): 2 s on 4 vCPUs (AMD EPYC).", "phonopy, phonon dispersion from given force constants (14 atoms): 1 s on 4 vCPUs (AMD EPYC).", "Together these used 12 vCPU-hours."]}}